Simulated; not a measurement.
{"formula": "Au6InSn", "space_group": "P4/mmm", "property": "plasma frequency and Fermi velocity", "method": {"name": "r²SCAN", "program": "The DFT code and BoltzTraP2 26.3.1", "known_error": "In our tests on 28 metals, its plasma frequencies missed the measured ones by 13% in the median and were mostly too high, most of all in the magnets Fe and FeSn, at 1.7 and 2.6 times the measured."}, "notes": ["BoltzTraP2 interpolated the bands from 2176 irreducible k-points. The sums over the Fermi surface are at 300 K, without spin–orbit coupling. The plasma frequency is Drude's, unscreened. All electrons are taken to have one mean free path λ, which isn't calculated. Correlations that make electrons heavier are left out."], "caution": "The crystal's structure or ground state is in some doubt; see the notes after the results.", "values": {"plasma_frequency_eV": 6.44, "rms_fermi_velocity_1e5_m_per_s": 9.93, "resistivity_times_mean_free_path_1e-16_ohm_m2": 12.4, "lowest_plasma_frequency_eV": 5.91, "highest_plasma_frequency_eV": 6.7, "resistivity_times_mean_free_path_along_best_axis_1e-16_ohm_m2": 11.6, "resistivity_times_mean_free_path_along_worst_axis_1e-16_ohm_m2": 14.2}, "structure": {"cell": {"a": 4.198, "c": 8.488}, "sites": [["Au", "1a", 0, 0, 0], ["Au", "1b", 0, 0, 0.5], ["Au", "4i", 0, 0.5, 0.2457], ["In", "1c", 0.5, 0.5, 0], ["Sn", "1d", 0.5, 0.5, 0.5]], "relaxed_in": "r²SCAN", "starting_structure": "a calculated one from the Alexandria database"}, "ground_state": {"method": "r²SCAN", "program": "dft", "energy_above_hull_meV_per_atom": 69, "magnetic_order": "none"}, "notes_on_the_results": {"notes": ["The plasma frequency is 6.70 eV in the ab plane and 5.91 along c, with a root mean square of 6.44. On their own k-mesh, these sums have 0.30 states per eV and atom at the Fermi level.", "The resistivity times λ is 11.6 × 10⁻¹⁶ Ω m² in the ab plane and 14.2 along c, with a harmonic mean of 12.4.", "The remaining notes are on the crystal's structure and ground state.", "Another structure of this formula, one from Alexandria in space group I4/mmm, lies 31 meV per atom below the crystal."]}, "run_times": {"this_property": ["r²SCAN single point with band energies, 2 runs (8 atoms, 294 k-points): 38 s (bands at 60 k-points) and 57 s (bands at 140 k-points) on 4 vCPUs (Intel Xeon).", "r²SCAN single point with band energies, 8 runs (8 atoms, 294 k-points): from 7 s (bands at 354 k-points) to 36 s (bands at 1,088 k-points) on 16 vCPUs, summing to 2.0 min.", "BoltzTraP2, band interpolation and Boltzmann transport, 5 runs (8 atoms, 5 bands): from 12 s (140 irreducible k-points) to 42 s (2,176 irreducible k-points) on 4 vCPUs (Intel Xeon), summing to 96 s.", "Together these used 45 vCPU-minutes."]}}